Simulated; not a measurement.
{"material": "Zr₃In on β-Ga₂O₃(001)", "family": "contacts to zinc oxide and gallium oxide", "design": {"semiconductor": "beta-Ga2O3", "face": "(001)", "contact": "Zr3In"}, "name": "Zr₃In on β-Ga₂O₃(001)", "semiconductor": "beta-Ga2O3", "semiconductor_face": "(001)", "contact": "Zr3In", "contact_structure": "relaxed from COD 1539279", "contact_space_group": "Pm-3m", "spin": "none, so any magnetic order is left out", "terminating_element": null, "segregated_element": null, "method": "Periodic cells of alternating semiconductor and contact, each with two interfaces and its own orientation of the contact, which takes the strain. The learned potential PET-MAD chose each cell's endings and arrangement. The DFT code then relaxed all but the semiconductor's middle in r²SCAN (PAW, 480 eV). A barrier joins r²SCAN's Fermi level to the bulk's HSE06 band edges through the electrostatic potential in that middle. It and the interface energy are means of the cell's two interfaces. The interface energy is against the bulk semiconductor and the strained contact, whose strain energy is the learned potential's, at the chemical potentials given, which are in the middle of any range that is left free, and against the pure element for any added atoms. That with no reservoir has each cell at the potentials that favour it least, of those that the two crystals allow. A relaxation has settled once its forces are under 0.12 eV/Å and the next step promises under 0.03 eV, or once they are under 0.35 eV/Å and two steps have gained under 0.03 eV.", "check_against_measurements": {"summary": "This method failed its comparison with measurements on such contacts. Against published electron barriers of 28 contacts on ZnO and β-Ga₂O₃, it was 0.57 eV off (root mean square), and 0.28 eV too low on average. The difference between two contacts was 0.75 eV off, which is worse than the 0.25 eV of predicting none, as it makes barriers vary with the metal far more than measured ones do. Compounds and interface energies are unchecked. That comparison came before the search was made to favour stoichiometric faces, and a rerun of most of its cases was still worse than predicting none. The calculated gaps of ZnO and β-Ga₂O₃ are only 2.50 and 4.19 eV, against a measured 3.35 (as quoted in Allen's thesis, University of Canterbury, 2008) and 4.88 (as quoted by Mock et al., Physical Review B 96, 245205, 2017), so hole barriers are probably too low. So these values are this method's, and aren't known to be a real contact's.", "properties": {}}, "notes": ["every interface is clean and at 0 K; the search lets the outer 3 to 4 Å of each crystal mix, which for a reactive metal can take up most or all of the contact, as that may be only 11 Å thick", "the search is short and can miss the lowest arrangement, and the barriers have no image lowering or band bending", "the k-mesh is shifted to leave out the zone's centre, so states at a band's very edge aren't sampled; a negative barrier means that the Fermi level lies in the band, and its size is rough", "in choosing the cells, any more or less O than a stoichiometric face has was priced at whichever end of the semiconductor's range of chemical potentials favours it least"], "caution": "Some of these results are doubtful; see the notes after them.", "electron_barrier_eV": 0.17, "hole_barrier_eV": 4.02, "hse06_band_gap_eV": 4.19, "interface_energy_J_per_m2": -3.81, "interface_energy_with_no_reservoir_J_per_m2": -1.45, "values_are": "means over the cells", "cells_without_a_result": 0, "barrier_standard_error_eV": 0.67, "barrier_standard_error_is": "from the difference between a cell's two interfaces", "chemical_potentials_against_the_elements_eV": {"Ga": -2.61, "O": -1.74, "Zr": -0.2, "In": -0.61}, "cells": [{"contact_face": "(110)", "contact_strains_percent": [2.1, -3.0], "area_angstrom2": 55.9, "formula": "Ga48In8O81Zr28", "electron_barrier_eV": 0.17, "hole_barrier_eV": 4.02, "interface_energy_J_per_m2": -3.81, "rough_electron_barriers_at_the_semiconductors_upper_and_lower_faces_from_the_field_in_its_middle_eV": [-0.51, 0.84], "k_mesh": [4, 4, 1], "largest_force_eV_per_angstrom": 0.11, "relaxation_settled": true, "thickest_mixed_layer_angstrom": 3.7, "contact_atoms": 36, "contact_atoms_over_3.6_angstrom_from_the_semiconductors": 12, "structure_from_the_learned_potential": {"lattice_angstrom": [[4.557, 6.128, 0.0], [-4.557, 6.128, 0.0], [-1.621, -1.148, 39.427]], "species": ["Zr", "Zr", "Zr", "Zr", "O", "In", "In", "Zr", "Zr", "Zr", "O", "O", "O", "O", "Zr", "Zr", "O", "Zr", "Zr", "O", "O", "O", "O", "Ga", "Ga", "Ga", "Ga", "Ga", "Ga", "O", "O", "O", "O", "O", "O", "Ga", "Ga", "Ga", "O", "O", "O", "Ga", "Ga", "Ga", "O", "O", "O", "O", "O", "O", "Ga", "Ga", "Ga", "O", "O", "O", "Ga", "Ga", "Ga", "O", "O", "O", "O", "O", "O", "Ga", "Ga", "Ga", "O", "O", "O", "Ga", "Ga", "Ga", "O", "O", "O", "O", "O", "O", "Ga", "Ga", "Ga", "O", "O", "O", "Ga", "Ga", "Ga", "O", "O", "O", "O", "O", "O", "Ga", "Ga", "Ga", "O", "O", "O", "Ga", "Ga", "Ga", "O", "O", "O", "O", "O", "O", "Ga", "Ga", "Ga", "O", "O", "O", "Ga", "Ga", "Ga", "O", "O", "O", "O", "O", "O", "Ga", "Ga", "Ga", "O", "O", "Ga", "O", "Ga", "Ga", "O", "O", "O", "O", "O", "Zr", "Zr", "Zr", "O", "Zr", "O", "O", "In", "Zr", "In", "Zr", "Zr", "Zr", "Zr", "In", "In", "Zr", "Zr", "Zr", "Zr", "Zr", "Zr", "In", "In", "Zr", "Zr"], "cartesian_positions_angstrom": [[4.446, 6.044, -17.465], [-0.26, 5.763, -17.439], [-0.21, 8.812, -17.405], [-0.176, 2.944, -17.236], [-0.289, 10.559, -16.095], [2.115, 7.474, -15.927], [-2.505, 7.472, -15.793], [2.201, 4.443, -15.599], [-2.862, 4.252, -15.291], [-0.22, 6.039, -14.467], [1.406, 4.686, -13.668], [-1.505, 4.729, -13.612], [0.466, 10.376, -13.586], [-0.365, 0.702, -13.11], [-0.017, 2.928, -13.022], [-1.023, 8.978, -13.023], [0.174, 7.367, -12.902], [-3.157, 5.924, -12.664], [2.237, 6.919, -12.661], [-2.793, 8.027, -12.526], [-1.818, 2.56, -12.195], [-1.198, 9.893, -11.242], [0.297, 4.001, -11.229], [1.943, 4.969, -10.645], [-1.443, 5.402, -10.512], [0.639, 10.029, -10.438], [0.119, 3.071, -9.502], [1.338, 7.513, -9.432], [0.094, 0.601, -9.238], [-1.189, 4.421, -8.935], [1.55, 4.356, -8.904], [-0.014, 10.939, -8.845], [2.96, 6.804, -8.174], [0.143, 6.8, -8.114], [-3.011, 6.674, -8.021], [2.992, 4.806, -7.497], [0.015, 5.005, -7.454], [-3.082, 4.889, -7.341], [1.534, 9.088, -7.25], [0.045, 2.894, -7.262], [-1.486, 9.042, -7.189], [-2.978, 8.062, -6.794], [0.014, 8.095, -6.792], [-1.505, 1.979, -6.801], [-1.503, 5.157, -6.292], [-0.066, 11.312, -6.268], [1.522, 5.158, -6.299], [3.037, 7.641, -5.056], [0.01, 7.61, -5.044], [-3.035, 7.61, -5.036], [-1.519, 4.751, -4.484], [0.0, 10.878, -4.484], [1.519, 4.751, -4.484], [-1.519, 9.885, -4.196], [0.0, 3.757, -4.196], [1.519, 9.885, -4.196], [-1.519, 7.976, -3.866], [0.0, 1.848, -3.866], [1.519, 7.976, -3.866], [-1.519, 6.085, -3.178], [0.0, 12.213, -3.178], [1.519, 6.085, -3.178], [3.038, 8.141, -2.462], [0.0, 8.141, -2.462], [-3.038, 8.141, -2.462], [3.038, 6.251, -1.775], [0.0, 6.251, -1.775], [-3.038, 6.251, -1.775], [3.038, 4.341, -1.445], [0.0, 4.341, -1.445], [-3.038, 4.341, -1.445], [-1.519, 3.348, -1.156], [0.0, 9.476, -1.156], [1.519, 3.348, -1.156], [-1.519, 6.604, -0.616], [0.0, 0.476, -0.616], [1.519, 6.604, -0.616], [-1.519, 2.88, 0.616], [0.0, 9.008, 0.616], [1.519, 2.88, 0.616], [-1.519, 6.136, 1.156], [0.0, 0.008, 1.156], [1.519, 6.136, 1.156], [3.038, 5.143, 1.445], [0.0, 5.143, 1.445], [-3.038, 5.143, 1.445], [-1.519, 9.361, 1.775], [0.0, 3.233, 1.775], [1.519, 9.361, 1.775], [-1.519, 7.471, 2.462], [0.0, 1.343, 2.462], [1.519, 7.471, 2.462], [-1.519, 3.399, 3.178], [0.0, 9.527, 3.178], [1.519, 3.399, 3.178], [3.038, 7.636, 3.866], [0.0, 7.636, 3.866], [-3.038, 7.636, 3.866], [3.038, 5.727, 4.196], [0.0, 5.727, 4.196], [-3.038, 5.727, 4.196], [-1.519, 4.734, 4.484], [0.0, 10.861, 4.484], [1.519, 4.734, 4.484], [-1.52, 8.003, 5.048], [-0.004, 1.87, 5.077], [1.523, 8.014, 5.047], [-1.515, 4.281, 6.295], [0.027, 10.414, 6.271], [1.491, 4.274, 6.291], [-1.509, 7.497, 6.782], [1.518, 7.564, 6.795], [-0.012, 1.415, 6.831], [0.02, 6.56, 7.158], [-3.045, 6.575, 7.211], [3.02, 6.567, 7.215], [3.045, 4.643, 7.333], [-3.017, 4.652, 7.434], [-0.033, 4.661, 7.455], [-1.492, 8.882, 8.072], [1.521, 8.87, 8.156], [-0.021, 2.69, 8.284], [-0.029, 10.944, 8.782], [1.437, 4.74, 8.85], [-1.486, 4.825, 8.894], [1.631, 2.837, 9.358], [-0.043, 9.082, 9.52], [-1.613, 2.97, 9.544], [-0.032, 7.21, 9.881], [-3.024, 7.2, 10.006], [1.424, 6.128, 10.017], [3.021, 7.094, 10.046], [-4.472, 6.097, 10.064], [-1.479, 6.14, 10.467], [-1.612, 9.489, 10.662], [1.355, 9.559, 10.701], [-0.837, 2.949, 11.4], [1.592, 5.764, 11.85], [-0.073, 11.772, 11.913], [-2.223, 4.24, 12.314], [3.118, 7.297, 12.349], [-1.524, 10.038, 12.629], [-0.961, 8.074, 13.118], [0.089, 6.259, 13.301], [-1.947, 5.871, 13.895], [2.858, 5.881, 14.02], [0.352, 3.084, 14.191], [-4.056, 5.952, 14.216], [0.738, 9.15, 14.416], [-1.791, 7.765, 15.303], [2.78, 7.601, 15.642], [2.57, 4.597, 15.773], [-1.65, 4.677, 15.783], [0.441, 6.25, 17.212], [-4.067, 6.182, 17.197], [0.452, 9.289, 17.365], [0.449, 3.107, 17.418], [2.724, 7.789, 18.902], [-1.806, 7.752, 18.777], [2.71, 4.734, 18.866], [-1.803, 4.672, 18.923], [0.506, 3.188, 20.547], [0.385, 9.308, 20.506], [0.469, 6.265, 20.371], [-4.086, 6.289, 20.331]]}, "structure_relaxed_in_r2scan": {"lattice_angstrom": [[4.557, 6.128, 0.0], [-4.557, 6.128, 0.0], [-1.612, -1.114, 39.328]], "species": ["Zr", "Zr", "Zr", "Zr", "O", "In", "In", "Zr", "Zr", "Zr", "O", "O", "O", "O", "Zr", "Zr", "O", "Zr", "Zr", "O", "O", "O", "O", "Ga", "Ga", "Ga", "Ga", "Ga", "Ga", "O", "O", "O", "O", "O", "O", "Ga", "Ga", "Ga", "O", "O", "O", "Ga", "Ga", "Ga", "O", "O", "O", "O", "O", "O", "Ga", "Ga", "Ga", "O", "O", "O", "Ga", "Ga", "Ga", "O", "O", "O", "O", "O", "O", "Ga", "Ga", "Ga", "O", "O", "O", "Ga", "Ga", "Ga", "O", "O", "O", "O", "O", "O", "Ga", "Ga", "Ga", "O", "O", "O", "Ga", "Ga", "Ga", "O", "O", "O", "O", "O", "O", "Ga", "Ga", "Ga", "O", "O", "O", "Ga", "Ga", "Ga", "O", "O", "O", "O", "O", "O", "Ga", "Ga", "Ga", "O", "O", "O", "Ga", "Ga", "Ga", "O", "O", "O", "O", "O", "O", "Ga", "Ga", "Ga", "O", "O", "Ga", "O", "Ga", "Ga", "O", "O", "O", "O", "O", "Zr", "Zr", "Zr", "O", "Zr", "O", "O", "In", "Zr", "In", "Zr", "Zr", "Zr", "Zr", "In", "In", "Zr", "Zr", "Zr", "Zr", "Zr", "Zr", "In", "In", "Zr", "Zr"], "cartesian_positions_angstrom": [[4.423, 6.138, -17.463], [-0.154, 5.821, -17.386], [-0.204, 8.836, -17.37], [-0.155, 3.02, -17.154], [-0.258, 10.599, -16.168], [2.133, 7.548, -15.814], [-2.468, 7.47, -15.84], [2.234, 4.472, -15.539], [-2.893, 4.379, -15.201], [-0.234, 6.054, -14.424], [1.368, 4.637, -13.653], [-1.602, 4.872, -13.483], [0.302, 10.455, -13.554], [-0.444, 0.807, -13.172], [-0.059, 3.004, -12.968], [-1.038, 9.008, -12.834], [0.147, 7.416, -12.868], [-3.348, 5.943, -12.438], [2.217, 6.983, -12.552], [-2.824, 8.03, -12.555], [-1.855, 2.646, -12.148], [-1.248, 9.864, -11.07], [0.259, 4.054, -11.195], [1.896, 4.974, -10.592], [-1.517, 5.396, -10.433], [0.634, 9.959, -10.313], [0.069, 3.06, -9.426], [1.391, 7.443, -9.348], [0.302, 0.577, -9.589], [-1.227, 4.443, -8.85], [1.505, 4.414, -8.826], [0.032, 10.8, -8.72], [2.962, 6.779, -8.192], [0.122, 6.815, -8.053], [-3.025, 6.68, -8.071], [3.02, 4.839, -7.508], [0.022, 5.019, -7.407], [-3.08, 4.896, -7.365], [1.559, 9.077, -7.164], [0.034, 2.918, -7.133], [-1.514, 9.068, -7.099], [-2.997, 8.032, -6.821], [0.007, 8.134, -6.777], [-1.489, 1.918, -6.812], [-1.518, 5.217, -6.256], [-0.045, 11.357, -6.231], [1.54, 5.207, -6.258], [3.038, 7.639, -5.023], [0.007, 7.633, -5.011], [-3.034, 7.622, -5.018], [-1.519, 4.751, -4.484], [0.0, 10.878, -4.484], [1.519, 4.751, -4.484], [-1.519, 9.885, -4.196], [0.0, 3.757, -4.196], [1.519, 9.885, -4.196], [-1.519, 7.976, -3.866], [0.0, 1.848, -3.866], [1.519, 7.976, -3.866], [-1.519, 6.085, -3.178], [0.0, 12.213, -3.178], [1.519, 6.085, -3.178], [3.038, 8.141, -2.462], [0.0, 8.141, -2.462], [-3.038, 8.141, -2.462], [3.038, 6.251, -1.775], [0.0, 6.251, -1.775], [-3.038, 6.251, -1.775], [3.038, 4.341, -1.445], [0.0, 4.341, -1.445], [-3.038, 4.341, -1.445], [-1.519, 3.348, -1.156], [0.0, 9.476, -1.156], [1.519, 3.348, -1.156], [-1.519, 6.604, -0.616], [0.0, 0.476, -0.616], [1.519, 6.604, -0.616], [-1.519, 2.88, 0.616], [0.0, 9.008, 0.616], [1.519, 2.88, 0.616], [-1.519, 6.136, 1.156], [0.0, 0.008, 1.156], [1.519, 6.136, 1.156], [3.038, 5.143, 1.445], [0.0, 5.143, 1.445], [-3.038, 5.143, 1.445], [-1.519, 9.361, 1.775], [0.0, 3.233, 1.775], [1.519, 9.361, 1.775], [-1.519, 7.471, 2.462], [0.0, 1.343, 2.462], [1.519, 7.471, 2.462], [-1.519, 3.399, 3.178], [0.0, 9.527, 3.178], [1.519, 3.399, 3.178], [3.038, 7.636, 3.866], [0.0, 7.636, 3.866], [-3.038, 7.636, 3.866], [3.038, 5.727, 4.196], [0.0, 5.727, 4.196], [-3.038, 5.727, 4.196], [-1.519, 4.734, 4.484], [0.0, 10.861, 4.484], [1.519, 4.734, 4.484], [-1.522, 7.979, 5.038], [-0.005, 1.846, 5.05], [1.522, 7.982, 5.031], [-1.525, 4.233, 6.248], [0.014, 10.39, 6.255], [1.49, 4.262, 6.263], [-1.524, 7.49, 6.808], [1.511, 7.518, 6.796], [-0.014, 1.384, 6.823], [0.002, 6.514, 7.081], [-3.054, 6.522, 7.132], [3.024, 6.509, 7.144], [3.038, 4.584, 7.358], [-3.02, 4.596, 7.433], [-0.051, 4.611, 7.438], [-1.545, 8.87, 8.067], [1.509, 8.825, 8.126], [-0.016, 2.689, 8.197], [-0.002, 10.866, 8.81], [1.418, 4.732, 8.832], [-1.539, 4.783, 8.806], [1.592, 2.838, 9.41], [-0.023, 9.042, 9.646], [-1.613, 2.956, 9.523], [-0.141, 7.162, 9.784], [-3.063, 7.178, 9.94], [1.36, 6.159, 9.964], [3.005, 7.051, 9.89], [-4.5, 6.077, 10.042], [-1.552, 6.086, 10.457], [-1.622, 9.48, 10.674], [1.461, 9.285, 10.81], [-0.612, 2.954, 11.166], [1.524, 5.982, 11.791], [-0.178, 11.831, 11.872], [-1.924, 4.25, 12.48], [3.106, 7.391, 12.154], [-1.485, 10.062, 12.665], [-0.888, 8.104, 13.152], [0.26, 6.23, 13.448], [-1.831, 5.87, 13.96], [2.778, 5.918, 13.928], [0.4, 3.126, 14.103], [-4.058, 5.994, 14.132], [0.753, 9.24, 14.434], [-1.784, 7.816, 15.187], [2.829, 7.636, 15.504], [2.63, 4.63, 15.772], [-1.605, 4.705, 15.86], [0.491, 6.381, 17.158], [-4.021, 6.288, 17.134], [0.487, 9.428, 17.363], [0.483, 3.197, 17.35], [2.744, 7.905, 18.831], [-1.763, 7.889, 18.687], [2.755, 4.849, 18.789], [-1.747, 4.817, 18.914], [0.527, 3.282, 20.454], [0.452, 9.423, 20.48], [0.5, 6.386, 20.339], [-4.066, 6.398, 20.207]]}}], "notes_on_the_results": {"notes": ["in cell 1 one or more of the contact's atoms have at least four O neighbours, as in their oxide, which the mixed layer's thickness can miss; the barrier is that of this reacted interface", "in cell 1 the two interfaces together hold much more O than the semiconductor's formula gives, as the search could add and remove atoms; a real contact with less O to draw on could have another barrier", "at electron barriers under 0.31 eV the Fermi level is inside r²SCAN's own conduction band, whose electrons may hold the barrier up", "in its cell the two crystals have mixed, so the interface isn't abrupt: the barrier there is that of the mixed layer found, and not of the contact's own crystal and face, and the interface energy includes the heat of that reaction, as far as this thin cell and short search let it go", "the search could add or remove atoms at the chemical potentials given, as if from a reservoir, and the interface energy includes what that gained; had the two crystals been their only source, with pure elements left over, the same cells would give −1.45 J/m², or less if those elements reacted in turn", "the valence edge is the highest level on the k-mesh, without spin–orbit coupling, so the gap and the hole barrier may be a little over this method's converged values"]}, "run_times": ["structure search with the learned potential PET-MAD, 2 runs (165 to 220 atoms): 646 to 775 s each on 16 vCPUs (AMD EPYC).", "r²SCAN relaxation (165 atoms): 329 s on 16 vCPUs (Intel Xeon).", "r²SCAN single point (165 atoms): 561 s on 16 vCPUs (AMD EPYC)."]}